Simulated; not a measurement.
{"formula": "BaMgF4", "space_group": "Cmc2_1", "property": "relaxed structure and ground state", "method": {"name": "RPBE", "program": "dft", "in_general": "The crystal is relaxed with density functional theory in a plane-wave PAW code, using RPBE, a GGA functional, with spin. DFT starts from a learned potential's guess (PET-MAD or PET-OMat) where that lies near the starting structure, and from the starting structure too where the guess goes far. A few collinear magnetic orders are tried wherever a moment survives, and the relaxation keeps the starting symmetry unless such an order lowers it. All this is at 0 K, for perfectly ordered crystals, without zero-point energy, spin–orbit coupling, a Hubbard U or long-range dispersion forces."}, "structure": {"cell": {"a": 4.204, "b": 15.344, "c": 6.009}, "sites": [["Ba", "4a", 0, 0.1528, 0], ["Mg", "4a", 0, 0.4176, 0.0445], ["F", "4a", 0, 0.0804, 0.5625], ["F", "4a", 0, 0.305, 0.2302], ["F", "4a", 0, 0.3425, 0.7719], ["F", "4a", 0, 0.4718, 0.3645]], "relaxed_in": "RPBE", "starting_structure": "a measured one from the Crystallography Open Database", "before_relaxation": {"space_group": "Cmc2_1", "cell": {"a": 4.127, "b": 14.515, "c": 5.82}, "sites": [["Ba", "4a", 0, 0.1483, 0], ["Mg", "4a", 0, 0.4145, 0.0342], ["F", "4a", 0, 0.0789, 0.5434], ["F", "4a", 0, 0.3045, 0.2297], ["F", "4a", 0, 0.3347, 0.7692], ["F", "4a", 0, 0.4755, 0.345]]}}, "values": {"volume_Å3_per_atom": 16.15, "density_g_per_cm3": 4.07, "formation_energy_eV_per_atom": -3.591, "band_gap_eV": 6.8, "least_direct_gap_eV": 6.95, "magnetic_order": "none"}, "measured": ["Measured at 250 K: a = 4.127 Å, b = 14.515 Å and c = 5.820 Å (Posse et al., Acta Crystallographica B, 2009; COD 2104451). The relaxed volume is 11.2% larger. In the measured cell, the relaxed fractional coordinates put every atom within 0.12 Å of its measured place."], "notes_on_the_results": {"notes": ["Relaxed BaMgF₄: space group Cmc2_1, 12 atoms in the primitive cell, 16.15 Å³ per atom, 4.07 g/cm³", "Neighbours: Ba has 11 F at 2.66 to 3.60 Å [2 more F at 4.11 Å]. Mg has 6 F at 2.00 to 2.10 Å [MgF₆ octahedron, angles 81 to 99°]. F1 has 2 Mg at 2.10 Å (174° apart) and 3 Ba (1 at 2.85, 1 at 3.56 and 1 at 3.60 Å). F2 has 1 Mg at 2.06 Å and 3 Ba (1 at 2.72 and 2 at 2.73 Å). F3 has 1 Mg at 2.00 Å and 3 Ba (2 at 2.66 and 1 at 3.22 Å). F4 has 2 Mg at 2.01 and 2.10 Å (146° apart) and 2 Ba at 2.96 Å. The shortest Ba–Mg distance is 3.62 Å and Mg–Mg 3.93 Å.", "Formation energy: −3.591 eV per atom, from bcc Ba (space group Im-3m), hcp Mg (space group P6_3/mmc) and F₂ molecules.", "Magnetism: no moments survive from a start with parallel spins.", "Band gap (RPBE): 6.80 eV, indirect, from the zone-boundary point k = (0.5, 0.5, 0) to Γ. The least direct gap is 6.95 eV, at Γ. Here k is in the reciprocal axes of the conventional cell."]}, "run_times": {"this_calculation": ["RPBE single point, 2 runs (12 atoms): 8 s (48 k-points, spin-polarised) and 10 s (200 k-points) on 4 vCPUs (AMD EPYC).", "RPBE relaxation (12 atoms, 48 k-points, 9 steps): 27 s on 4 vCPUs (AMD EPYC).", "RPBE single point with band energies, 2 runs (12 atoms, 48 k-points): 6 s (bands at 15 k-points) and 14 s (bands at 83 k-points) on 4 vCPUs (AMD EPYC).", "Together these used 4.3 vCPU-minutes."]}}